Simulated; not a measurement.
{"formula": "V5W4Mn", "space_group": "P4/mmm", "property": "Bader charges", "method": {"name": "r²SCAN, with Bader's analysis of the density", "program": "our DFT code", "known_error": "In our tests on over 100 crystals, our DFT code's and VASP's mean charges of an element differed by 0.01 e in the median, and by about 0.3 e at most, in perchlorates, where our DFT code's match a calculation with all the electrons."}, "notes": ["Sites are numbered by element in the order of the structure's list, and are given only where an element's atoms differ by 0.05 e or more.", "A Bader charge is not an oxidation state: in a salt it's usually smaller, and in an alloy it also counts how the atoms share the space.", "Our own script averages the atoms' charges, and gives any maximum of the density on a bond between two like atoms of a non-metal or metalloid to those atoms.", "Electrons between the atoms, as in an electride, count as an atom's unless the density has a maximum there.", "The values leave out spin–orbit coupling.", "The remaining notes are on the crystal's structure and ground state.", "r²SCAN can give a metal moments that are too large, or that the real one lacks, and can choose the wrong order."], "values": {"mean_charges_e": {"V": 0.71, "W": -0.77, "Mn": -0.46}, "charges_of_unlike_sites_e": {"V1": 0.73, "V2": 0.74, "V3": 0.66, "W1": -0.73, "W2": -0.81}, "mean_basin_volumes_Å3": {"V": 10.5, "W": 18.8, "Mn": 14.8}}, "structure": {"cell": {"a": 3.052, "c": 15.271}, "sites": [["V", "1a", 0, 0, 0], ["V", "2g", 0, 0, 0.202], ["V", "2g", 0, 0, 0.4028], ["W", "2h", 0.5, 0.5, 0.1008], ["W", "2h", 0.5, 0.5, 0.3027], ["Mn", "1d", 0.5, 0.5, 0.5]], "relaxed_in": "r²SCAN", "starting_structure": "a calculated one from the Alexandria database"}, "ground_state": {"method": "r²SCAN", "program": "our DFT code", "energy_above_hull_meV_per_atom": 26, "magnetic_order": "ferrimagnetic"}, "run_times": {"this_property": ["Our DFT code, r²SCAN single point with Bader charges (10 atoms, 784 k-points, spin-polarised): 37 s on 16 vCPUs (AMD EPYC)."]}}